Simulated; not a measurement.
{"series": "A free film of polar orthorhombic (Pca2₁) ZrO2 with (101) faces, 8 layers of cations thick, at +3% biaxial strain", "what_changes": "what cancels the polarisation's bound charge", "about": "These values are gathered from the members' own records, and the series may have further members that aren't given here. A pair of members is compared in the methods that have both. The methods disagree on it if two put it in opposite orders, each by more than any stated margin, and it's otherwise too close to tell if one is within that margin. Signs are counted likewise. A percentage is null where the mean size is within the margin. Agreement between methods doesn't show that they're right.", "quantities": [{"quantity": "the film's gap, in eV", "methods_and_checks": [{"for": ["nothing"], "about": "Single points, in VASP unless another code is named, on r²SCAN+rVV10 structures that the learned potential PET-MAD searched, at 0 K with static nuclei. One-shot HSE06 is HSE06's energy and levels on r²SCAN+rVV10's orbitals, without self-consistency. The crystals' ionisation energies in HSE06, one-shot or self-consistent, against 9 from photoemission on oxides and GaN: 7% off on average (our mark is 10%), and 3 are too large in size; the changes between them are 71% off (mark 50%), and 24 of 27 go the right way. This missed our marks. A search with twice the effort, from another seed, found a lower form, by over 0.02 J/m², in 0 of 40 bare films that keep their phase. The largest gain was 0.00 J/m², or 0% of their mean surface energy. The records give the forms so found, but a film with no such start may have missed as much. One-shot gaps are wider than self-consistent ones by 10% in TiO2, 32% in CeO2, and within 5% of them in our other compounds that had both."}, {"for": ["1 × (OH⁻ added on the polarisation's positive face and H⁺ added on its negative one)"], "about": "Single points, in VASP unless another code is named, on r²SCAN+rVV10 structures that the learned potential PET-MAD searched, at 0 K with static nuclei. One-shot HSE06 is HSE06's energy and levels on r²SCAN+rVV10's orbitals, without self-consistency. The crystals' ionisation energies in HSE06, one-shot or self-consistent, against 9 from photoemission on oxides and GaN: 7% off on average (our mark is 10%), and 3 are too large in size; the changes between them are 71% off (mark 50%), and 24 of 27 go the right way. This missed our marks. A search with twice the effort, from another seed, found a lower form, by over 0.02 J/m², in 3 of 34 films with an ending or moved ions that keep their phase. The largest gain was 0.09 J/m², or 8% of their mean surface energy. The records give the forms so found, but a film with no such start may have missed as much. With hydrogen on the faces, the levels depend on which of several nearly tied arrangements is lowest. In 33 of our first 94 watered films with several forms, those within 0.1 eV of each other differed by over 0.5 eV in the vacuum's step, and by up to 1.9 eV, or 30% of an ionisation energy. One-shot gaps are wider than self-consistent ones by 10% in TiO2, 32% in CeO2, and within 5% of them in our other compounds that had both."}], "members": [{"member": "nothing", "note": "A film that we count as having left this phase is 0.12 J/m² lower in r²SCAN+rVV10. Its faces have over 11 μC/cm² of uncancelled charge. Any faces with which it leaves its phase are passed over, so its faces needn't be those that it has at other thicknesses. It may be partway to the tetragonal (P4₂/nmc) phase, whose crystal, turned and evenly strained, fits its middle better than its own does: the atoms are a root-mean-square 0.27 Å off, against 0.38.", "r²SCAN+rVV10": 3.53, "one-shot HSE06": 4.71, "HSE06": 4.52}, {"member": "1 × (OH⁻ added on the polarisation's positive face and H⁺ added on its negative one)", "note": "The bare film that its change counts from is only metastable, 0.12 J/m² over one that has left the phase, in r²SCAN+rVV10.", "r²SCAN+rVV10": 3.49, "one-shot HSE06": 4.68, "HSE06": 4.43}], "agreement": {"margin": 0.05, "all methods": {"on_each_member's_sign": {"agree": 2, "disagree": 0}, "on_each_pair's_order": {"agree": 0, "disagree": 0, "too_close_to_tell": 1}}, "one-shot HSE06 against r²SCAN+rVV10": {"on_each_member's_sign": {"agree": 2, "disagree": 0}, "on_each_pair's_order": {"agree": 0, "disagree": 0, "too_close_to_tell": 1}, "mean_difference": 1.18, "mean_absolute_difference_as_percent_of_the_mean_size": 33.8, "mean_absolute_difference_in_changes_between_members_as_percent_of_their_mean_size": null}, "HSE06 against r²SCAN+rVV10": {"on_each_member's_sign": {"agree": 2, "disagree": 0}, "on_each_pair's_order": {"agree": 0, "disagree": 0, "too_close_to_tell": 1}, "mean_difference": 0.965, "mean_absolute_difference_as_percent_of_the_mean_size": 27.5, "mean_absolute_difference_in_changes_between_members_as_percent_of_their_mean_size": null}}}, {"quantity": "the vacuum's level beside the polarisation's negative face, over that beside its positive one, in eV", "methods_and_checks": [{"for": ["nothing"], "about": "Single points, in VASP unless another code is named, on r²SCAN+rVV10 structures that the learned potential PET-MAD searched, at 0 K with static nuclei. One-shot HSE06 is HSE06's energy and levels on r²SCAN+rVV10's orbitals, without self-consistency. It hasn't been checked against measurements. A search with twice the effort, from another seed, found a lower form, by over 0.02 J/m², in 0 of 40 bare films that keep their phase. The largest gain was 0.00 J/m², or 0% of their mean surface energy. The records give the forms so found, but a film with no such start may have missed as much."}, {"for": ["1 × (OH⁻ added on the polarisation's positive face and H⁺ added on its negative one)"], "about": "Single points, in VASP unless another code is named, on r²SCAN+rVV10 structures that the learned potential PET-MAD searched, at 0 K with static nuclei. One-shot HSE06 is HSE06's energy and levels on r²SCAN+rVV10's orbitals, without self-consistency. It hasn't been checked against measurements. A search with twice the effort, from another seed, found a lower form, by over 0.02 J/m², in 3 of 34 films with an ending or moved ions that keep their phase. The largest gain was 0.09 J/m², or 8% of their mean surface energy. The records give the forms so found, but a film with no such start may have missed as much. With hydrogen on the faces, the levels depend on which of several nearly tied arrangements is lowest. In 33 of our first 94 watered films with several forms, those within 0.1 eV of each other differed by over 0.5 eV in the vacuum's step, and by up to 1.9 eV, or 30% of an ionisation energy."}], "members": [{"member": "nothing", "note": "A film that we count as having left this phase is 0.12 J/m² lower in r²SCAN+rVV10. Its faces have over 11 μC/cm² of uncancelled charge. Any faces with which it leaves its phase are passed over, so its faces needn't be those that it has at other thicknesses. It may be partway to the tetragonal (P4₂/nmc) phase, whose crystal, turned and evenly strained, fits its middle better than its own does: the atoms are a root-mean-square 0.27 Å off, against 0.38.", "r²SCAN+rVV10": 0.89, "r²SCAN": 0.9, "PBEsol": 0.8, "LDA": 0.8}, {"member": "1 × (OH⁻ added on the polarisation's positive face and H⁺ added on its negative one)", "note": "The bare film that its change counts from is only metastable, 0.12 J/m² over one that has left the phase, in r²SCAN+rVV10.", "r²SCAN+rVV10": -1.55, "r²SCAN": -1.57, "PBEsol": -1.38, "LDA": -1.36}], "agreement": {"margin": 0.05, "all methods": {"on_each_member's_sign": {"agree": 2, "disagree": 0}, "on_each_pair's_order": {"agree": 1, "disagree": 0}}, "r²SCAN against r²SCAN+rVV10": {"on_each_member's_sign": {"agree": 2, "disagree": 0}, "on_each_pair's_order": {"agree": 1, "disagree": 0}, "mean_difference": -0.005, "mean_absolute_difference_as_percent_of_the_mean_size": 1.2, "mean_absolute_difference_in_changes_between_members_as_percent_of_their_mean_size": 1.2}, "PBEsol against r²SCAN+rVV10": {"on_each_member's_sign": {"agree": 2, "disagree": 0}, "on_each_pair's_order": {"agree": 1, "disagree": 0}, "mean_difference": 0.04, "mean_absolute_difference_as_percent_of_the_mean_size": 10.7, "mean_absolute_difference_in_changes_between_members_as_percent_of_their_mean_size": 10.7}, "LDA against r²SCAN+rVV10": {"on_each_member's_sign": {"agree": 2, "disagree": 0}, "on_each_pair's_order": {"agree": 1, "disagree": 0}, "mean_difference": 0.05, "mean_absolute_difference_as_percent_of_the_mean_size": 11.5, "mean_absolute_difference_in_changes_between_members_as_percent_of_their_mean_size": 11.5}}}, {"quantity": "the polar shift in the film's middle, as a percentage of the crystal's", "methods_and_checks": [{"for": ["nothing"], "about": "Single points, in VASP unless another code is named, on r²SCAN+rVV10 structures that the learned potential PET-MAD searched, at 0 K with static nuclei. One-shot HSE06 is HSE06's energy and levels on r²SCAN+rVV10's orbitals, without self-consistency. It hasn't been checked against measurements. A search with twice the effort, from another seed, found a lower form, by over 0.02 J/m², in 0 of 40 bare films that keep their phase. The largest gain was 0.00 J/m², or 0% of their mean surface energy. The records give the forms so found, but a film with no such start may have missed as much."}, {"for": ["1 × (OH⁻ added on the polarisation's positive face and H⁺ added on its negative one)"], "about": "Single points, in VASP unless another code is named, on r²SCAN+rVV10 structures that the learned potential PET-MAD searched, at 0 K with static nuclei. One-shot HSE06 is HSE06's energy and levels on r²SCAN+rVV10's orbitals, without self-consistency. It hasn't been checked against measurements. A search with twice the effort, from another seed, found a lower form, by over 0.02 J/m², in 3 of 34 films with an ending or moved ions that keep their phase. The largest gain was 0.09 J/m², or 8% of their mean surface energy. The records give the forms so found, but a film with no such start may have missed as much. With hydrogen on the faces, the levels depend on which of several nearly tied arrangements is lowest. In 33 of our first 94 watered films with several forms, those within 0.1 eV of each other differed by over 0.5 eV in the vacuum's step, and by up to 1.9 eV, or 30% of an ionisation energy."}], "members": [{"member": "nothing", "note": "A film that we count as having left this phase is 0.12 J/m² lower in r²SCAN+rVV10. Its faces have over 11 μC/cm² of uncancelled charge. Any faces with which it leaves its phase are passed over, so its faces needn't be those that it has at other thicknesses. It may be partway to the tetragonal (P4₂/nmc) phase, whose crystal, turned and evenly strained, fits its middle better than its own does: the atoms are a root-mean-square 0.27 Å off, against 0.38.", "r²SCAN+rVV10": 23.0}, {"member": "1 × (OH⁻ added on the polarisation's positive face and H⁺ added on its negative one)", "note": "The bare film that its change counts from is only metastable, 0.12 J/m² over one that has left the phase, in r²SCAN+rVV10.", "r²SCAN+rVV10": 112.0}]}]}